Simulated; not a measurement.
{"formula": "TbZnPO", "space_group": "R-3m", "property": "electric field gradients and quadrupole couplings", "method": {"name": "r²SCAN", "program": "our DFT code", "known_error": "In our tests on 74 crystals, 83 quadrupole couplings of various elements lay typically 10% from the measured ones, and within 25% four times in five, though small ones can be far off."}, "notes": ["The gradients are for atoms at rest. Vzz is the tensor's principal value of largest size. A coupling is the size of eQVzz/h, for the isotope's tabulated quadrupole moment Q (Stone, IAEA, INDC(NDS)-0833, 2021).", "Any hyperfine field from the 4f moments of Tb is left out.", "The remaining notes are on the crystal's structure and ground state.", "Tb is calculated as trivalent, with its 4f electrons held in the core, so their moment and levels are left out. Its PAW file is pslibrary's, regenerated with an added f projector that was set by agreement with VASP.", "Tb's filled 4f level can really lie above the anions' bands, and narrow the gap greatly.", "The gap in r²SCAN is typically 20 to 30% too narrow, by our tests."], "caution": "The crystal's structure or ground state is in some doubt; see the notes after the results.", "values": {"sites": {"Tb": {"Vzz_1e21_V_per_m2": null}, "Zn": {"Vzz_1e21_V_per_m2": 3.51, "asymmetry": 0.0, "Vzz_axis": "along c (towards a neighbouring P)", "isotope": "67Zn", "quadrupole_coupling_size_MHz": 10.4, "highest_NQR_line_MHz": 3.11}, "P": {"Vzz_1e21_V_per_m2": 0.62, "asymmetry": 0.0}, "O": {"Vzz_1e21_V_per_m2": -1.76, "asymmetry": 0.0, "isotope": "17O", "quadrupole_coupling_size_MHz": 1.09, "highest_NQR_line_MHz": 0.327}}}, "structure": {"cell": {"a": 3.885, "c": 30.356}, "sites": [["Tb", "6c", 0, 0, 0.12], ["Zn", "6c", 0, 0, 0.3037], ["P", "6c", 0, 0, 0.3875], ["O", "6c", 0, 0, 0.1946]], "relaxed_in": "r²SCAN", "starting_structure": "a calculated one, made by putting other elements into a structure from the Materials Project or the Crystallography Open Database and relaxing it with the learned potential PET-OMat"}, "ground_state": {"method": "r²SCAN", "program": "our DFT code", "energy_above_hull_meV_per_atom": 0, "magnetic_order_without_4f_moments": "none"}, "notes_on_the_results": {"notes": ["In 10²¹ V/m², Vzz comes out as +0.28 (asymmetry 0.00) at Tb. That isn't given as a value, since the 4f electrons are frozen as a round shell, which leaves out their own gradient.", "The remaining notes are on the crystal's structure and ground state.", "Learned potentials relaxed some other structures of this formula and put them higher, and DFT didn't calculate them, so one may still be lower."]}, "run_times": {"this_property": ["Our DFT code, r²SCAN single point with electric field gradients (8 atoms, 432 k-points): 11 s on 4 vCPUs (Intel Xeon)."]}}